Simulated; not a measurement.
{"formula": "ScHf2Ru4Al", "space_group": "R-3m", "property": "orbital make-up of the electronic states", "method": {"name": "r²SCAN, with Löwdin's projections of the states", "program": "our DFT code", "known_error": "In our tests on 61 crystals, our DFT code and VASP agreed within 0.05 eV on a centre and 1 point on a share nine times in ten, but another choice of orbitals often changes a share by 10 to 60% of itself, and typically moves a centre by 0.1 eV, or by 0.3 for an early metal's d and 0.7 for a metal's p."}, "notes": ["Our DFT code projects the states on free atoms' orbitals, made orthogonal by Löwdin's method, and our own script averages over energy, so counts and shares are approximate.", "A shell's centre is the mean energy of the middle 80% of its filled states, over all its element's atoms, and its marks are the means around their 10% and 90% points. Its count includes its share of the bonds, so a formally empty shell has one too.", "Energies are from the Fermi level, and states are counted down to −12 eV, or −17 for Sc 3d, Hf 5d and Al 3p. A shell may have gaps between its marks, so its centre is a mean and needn't be a level. Weight in a distant band can pull a mark far out, and the centre too.", "Densities of states are of both spins, and are converged to about 5%, except beside narrow peaks and in dips. Those at the Fermi level are averaged over about 0.1 eV, so beside a steep edge they take in its tail.", "The rest of the states lies in shells that aren't named, such as most elements' outer s, or in no orbital, as between the atoms. Most metals' empty p shells aren't projected on, so their neighbours' counts and shares take in part of that weight.", "The d shell of Sc is wide enough to take in part of the neighbours' states, so its weight in the filled states and at the Fermi level can be too high.", "These states are calculated without spin–orbit coupling, which would split Hf 5d."], "values": {"filled_shells": {"Sc 3d": {"electrons_per_atom": 1.8, "centre_eV": -2.11, "lower_mark_eV": -3.8, "upper_mark_eV": -0.7}, "Hf 5d": {"electrons_per_atom": 2.9, "centre_eV": -2.56, "lower_mark_eV": -4.4, "upper_mark_eV": -0.8}, "Ru 4d": {"electrons_per_atom": 7.5, "centre_eV": -2.11, "lower_mark_eV": -3.8, "upper_mark_eV": -0.7}, "Al 3p": {"electrons_per_atom": 2.1, "centre_eV": -3.33, "lower_mark_eV": -5.1, "upper_mark_eV": -0.9}}, "states_at_the_fermi_level_per_eV_per_atom": 0.47, "mean_states_per_eV_per_atom_in_ranges_from_the_fermi_level": {"−1.5 to 0 eV": 1.16, "−0.3 to 0 eV": 0.48, "0 to 0.3 eV": 0.54, "0 to 1.5 eV": 0.22}, "shares_at_the_fermi_level_percent": {"Ru 4d": 42, "Hf 5d": 22, "Al 3p": 7, "Sc 3d": 7, "the rest": 22}, "states_at_the_fermi_level_per_eV_per_atom_of_its_element": {"Sc 3d": 0.26, "Hf 5d": 0.41, "Ru 4d": 0.4, "Al 3p": 0.27}}, "structure": {"cell": {"a": 4.481, "c": 21.808}, "sites": [["Sc", "3a", 0, 0, 0], ["Hf", "6c", 0, 0, 0.2464], ["Ru", "6c", 0, 0, 0.1257], ["Ru", "6c", 0, 0, 0.3774], ["Al", "3b", 0, 0, 0.5]], "relaxed_in": "r²SCAN", "starting_structure": "a calculated one from the Alexandria database"}, "ground_state": {"method": "r²SCAN", "program": "our DFT code", "energy_above_hull_meV_per_atom": 18, "magnetic_order": "none"}, "notes_on_the_results": {"notes": ["Within 1.5 eV of the Fermi level the density of states, per eV and atom and averaged over about 0.1 eV, is highest (1.82) at −1.05 eV. Within 1.5 eV of the Fermi level it is lowest (0.016) at +1.00 eV."]}, "run_times": {"this_property": ["Our DFT code, r²SCAN single point with density of states (8 atoms, 9×9×9 k-mesh, 17×17×17 k-mesh for the density of states): 26 s on 16 vCPUs (AMD EPYC)."]}}